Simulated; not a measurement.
{"formula": "FeTe3O7Br", "space_group": "P2_1/c", "property": "orbital make-up of the electronic states", "method": {"name": "r²SCAN+U (U = 2.5 eV on Fe), with Löwdin's projections of the states", "program": "our DFT code", "known_error": "In our tests on eleven compounds of Cr to Ni, VASP's U, which acts on other orbitals than our DFT code's, gave the d states 1 to 9 points more of the valence edge, in one made the lowest empty state another band's, and moved the d states' centre up by up to 0.4 eV and the anion's p down by up to 0.6 in the five where those were compared, while another choice of orbitals often changes a share by 10 to 60% of itself."}, "notes": ["Our DFT code projects the states on free atoms' orbitals, made orthogonal by Löwdin's method, and our own script averages over energy, so counts and shares are approximate.", "A shell's centre is the mean energy of the middle 80% of its filled states, over all its element's atoms, and its marks are the means around their 10% and 90% points. Its count includes its share of the bonds, so a formally empty shell has one too.", "What a shell has below the lowest energy that is counted, as in the 2s bands of N, O and F, is left out, so its count can be short.", "Energies are from the valence-band top, and states are counted down to −12 eV, or −17 for Te 5s. A shell may have gaps between its marks, so its centre is a mean and needn't be a level. Weight in a distant band can pull a mark far out, and the centre too.", "The U lowers the filled states of the shell that it acts on and raises the empty ones, so these figures depend on its size.", "The shares of the highest filled and the lowest empty state are means over any states that are degenerate with them. Those within 0.3 eV can differ, since a flatter band nearby can outweigh that state.", "The rest of the states lies in shells that aren't named, such as most elements' outer s, or in no orbital, as between the atoms. Most metals' empty p shells aren't projected on, so their neighbours' counts and shares take in part of that weight.", "These states are calculated without spin–orbit coupling, which would split Br 4p and Te 5p.", "The remaining notes are on the crystal's structure and ground state.", "In our tests on oxides, the gap in r²SCAN with a U missed measured ones by 0.5 eV on average, and was about as often too wide as too narrow.", "r²SCAN+U can choose the wrong magnetic order, or give one to a crystal that really has none."], "values": {"filled_shells": {"Fe 3d": {"electrons_per_atom": 5.7, "centre_eV": -6.17, "lower_mark_eV": -7.5, "upper_mark_eV": -2.3}, "Te 5s": {"electrons_per_atom": 1.4, "centre_eV": -8.62, "lower_mark_eV": -11.6, "upper_mark_eV": -1.4}, "Te 5p": {"electrons_per_atom": 1.9, "centre_eV": -4.75, "lower_mark_eV": -7.3, "upper_mark_eV": -1.6}, "Br 4p": {"electrons_per_atom": 5.6, "centre_eV": -0.95, "lower_mark_eV": -2.7, "upper_mark_eV": -0.3}, "O 2p": {"electrons_per_atom": 5.0, "centre_eV": -3.32, "lower_mark_eV": -7.2, "upper_mark_eV": -1.3}}, "shares_within_0.3_eV_of_the_valence_band_top_percent": {"Br 4p": 67, "O 2p": 17, "Te 5s": 9, "Te 5p": 5, "Fe 3d": 1, "the rest": 1}, "shares_within_0.3_eV_of_the_conduction_band_bottom_percent": {"Fe 3d": 85, "O 2p": 7, "Te 5p": 5, "the rest": 2}, "shares_of_the_highest_filled_state_percent": {"Br 4p": 68, "O 2p": 15, "Te 5s": 10, "Te 5p": 5, "Fe 3d": 1, "the rest": 1}, "shares_of_the_lowest_empty_state_percent": {"Fe 3d": 86, "Te 5p": 6, "O 2p": 5, "the rest": 2}}, "structure": {"cell": {"a": 11.202, "b": 7.407, "c": 10.975, "beta": 109.83}, "sites": [["Fe", "4e", 0.1136, 0.1291, 0.0883], ["Te", "4e", 0.0965, 0.0096, 0.7668], ["Te", "4e", 0.2325, 0.0261, 0.4326], ["Te", "4e", 0.3659, 0.6016, 0.5722], ["Br", "4e", 0.4936, 0.2149, 0.622], ["O", "4e", 0.0384, 0.0103, 0.911], ["O", "4e", 0.0875, 0.6069, 0.834], ["O", "4e", 0.1278, 0.2394, 0.2607], ["O", "4e", 0.1465, 0.1427, 0.5298], ["O", "4e", 0.2624, 0.503, 0.6585], ["O", "4e", 0.2752, 0.5039, 0.4064], ["O", "4e", 0.2758, 0.6721, 0.0577]], "relaxed_in": "r²SCAN+U (U = 2.5 eV on Fe)", "starting_structure": "a calculated one from the Materials Project"}, "ground_state": {"method": "r²SCAN+U", "program": "our DFT code", "energy_above_hull_meV_per_atom": 0, "magnetic_order": "antiferromagnetic"}, "run_times": {"this_property": ["Our DFT code, r²SCAN+U single point with density of states (48 atoms, 36 k-points, 288-point k-mesh for the density of states, spin-polarised): 34 min on 16 vCPUs (Intel Xeon)."]}}